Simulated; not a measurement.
{"material": "amorphous Be₀.₇Ta₀.₃O₁.₄₅ on 4H-SiC", "family": "amorphous insulators on GaN and silicon carbide", "design": {"channel": "4H-SiC", "host": "Be", "guest": "Ta", "share": 0.3, "nitrogen": 0}, "what": "one cell of amorphous Be₀.₇Ta₀.₃O₁.₄₅", "formula": "Be37Ta16O77", "method": "Quenched from the melt with the learned potential PET-MAD, which also gave the vibrations, and relaxed with its cell in r²SCAN (our DFT code). The gap with vibrations is from one snapshot, so its difference from the gap at rest is noisy. A gap is at Γ. It passes over one filled level for every 20 anions, and up to as many empty ones that are spread over fewer than ten atoms. The optical permittivity is from r²SCAN in VASP.", "check_against_measurements": {"summary": "Barriers for holes were compared with 18 photoemission values from three groups, mostly of simple oxides on GaN. A change of insulator within one group's values was 0.63 eV off, against 1.03 eV for predicting no change, but among the metal oxides alone it was hardly better than predicting no change. Barriers for electrons failed the same check (1.6 eV off, no better than no change), and oxynitrides, the interface's own dipole and the other properties are unchecked.", "properties": {"barrier for holes": {"bar": "missed, with an error in a change of 0.63 eV, where 0.5 was allowed and predicting no change gives 1.03", "least_change_taken_as_resolved": "0.65 eV"}}, "failed": {"barrier for electrons": "an error in a change of 1.63 eV, against a bar of 0.50 and 1.60 for predicting no change"}}, "known_limit": "Against 12 measured cases on GaN and SiC, ten of this method's conduction edges were within about 0.8 eV, as often high as low. MgO's was about 3 eV too low, and that of an oxide of Al and Ti 1.5 eV too high. So a change in the barrier for electrons between insulators was no better than predicting none.", "caveats": ["By our own rule, a cell is partly crystallised if its cations' strongest Bragg peak is over half a perfect crystal's. Glassy ones have 0.15 to 0.4 of it, and some lie between.", "The hybrid's gaps of these glasses can miss those of real films by about 2 eV either way. Silica's is 9.9 eV against a measured 8.9 (Afanas'ev and Stesmans, 2000), and MgO's barriers on GaN are 2.3 eV for holes and 0.1 for electrons, against a measured 1.2 and 2.8 (Supardan and colleagues, 2019)."], "quench_ps": 15.3, "partly_crystallised": false, "density_g_cm3": 4.843, "optical_permittivity_zz": 3.069, "gap_ev": {"r2scan": 4.216, "hse06": 5.345, "dielectric_dependent_pbe0": 6.854, "dielectric_dependent_pbe0_with_vibrations": 6.928}, "cations": {"Be": {"anions_around": 3.486, "median_bond_angstrom": 1.589}, "Ta": {"anions_around": 5.5, "median_bond_angstrom": 1.941}}, "largest_force_left_ev_angstrom": 0.054, "structure_from_learned_potential": {"lattice_angstrom": [[11.558, 0.0, 0.0], [0.0, 11.558, 0.0], [0.0, 0.0, 11.558]], "sites_fractional": [["O", 0.9495, 0.2387, 0.5702], ["O", 0.3745, 0.2445, 0.5167], ["O", 0.5206, 0.9383, 0.346], ["O", 0.7729, 0.6523, 0.9342], ["Be", 0.7822, 0.6609, 0.7998], ["O", 0.1708, 0.2024, 0.678], ["O", 0.0421, 0.7169, 0.0268], ["O", 0.2074, 0.5462, 0.0173], ["O", 0.2894, 0.7852, 0.3366], ["Be", 0.0178, 0.8435, 0.9936], ["Ta", 0.4781, 0.5717, 0.5096], ["Ta", 0.0024, 0.6285, 0.4869], ["Ta", 0.1116, 0.8378, 0.7173], ["Be", 0.135, 0.0256, 0.0657], ["Be", 0.8437, 0.5459, 0.9645], ["Be", 0.9397, 0.3862, 0.9054], ["O", 0.6937, 0.4478, 0.2379], ["O", 0.2751, 0.3204, 0.0825], ["Be", 0.856, 0.9824, 0.0795], ["Be", 0.6981, 0.1941, 0.3384], ["O", 0.5279, 0.0675, 0.74], ["O", 0.8096, 0.4339, 0.8896], ["O", 0.4065, 0.8942, 0.1232], ["O", 0.885, 0.8825, 0.9923], ["Be", 0.7185, 0.3512, 0.8278], ["Ta", 0.4817, 0.3267, 0.9357], ["O", 0.9362, 0.1077, 0.8225], ["Ta", 0.6491, 0.3594, 0.5574], ["O", 0.8911, 0.9702, 0.205], ["O", 0.9514, 0.2889, 0.9977], ["O", 0.7725, 0.1131, 0.6431], ["Be", 0.849, 0.4527, 0.7497], ["O", 0.6079, 0.5206, 0.5941], ["O", 0.1375, 0.1869, 0.2434], ["Ta", 0.3006, 0.2011, 0.1877], ["Be", 0.6505, 0.9601, 0.3667], ["O", 0.2551, 0.0717, 0.0696], ["Be", 0.1546, 0.774, 0.1059], ["O", 0.7166, 0.696, 0.2573], ["O", 0.1091, 0.9528, 0.6019], ["Be", 0.2432, 0.6649, 0.9261], ["Be", 0.9339, 0.156, 0.9618], ["O", 0.9078, 0.5535, 0.3657], ["O", 0.9114, 0.9442, 0.489], ["O", 0.4262, 0.9843, 0.9338], ["O", 0.5912, 0.3909, 0.8492], ["Be", 0.4975, 0.091, 0.8803], ["O", 0.8869, 0.8612, 0.7142], ["Ta", 0.0492, 0.5594, 0.7619], ["O", 0.0507, 0.4144, 0.1686], ["O", 0.5563, 0.7572, 0.9883], ["O", 0.3793, 0.361, 0.7055], ["Be", 0.2722, 0.4319, 0.013], ["O", 0.7508, 0.2244, 0.8423], ["Be", 0.8267, 0.1893, 0.5463], ["O", 0.0936, 0.9022, 0.1112], ["O", 0.0567, 0.6978, 0.6423], ["Be", 0.4105, 0.3481, 0.4242], ["O", 0.3316, 0.0506, 0.656], ["O", 0.7425, 0.2599, 0.4561], ["Be", 0.2186, 0.4743, 0.4513], ["Be", 0.7132, 0.1327, 0.9316], ["O", 0.133, 0.6736, 0.2092], ["O", 0.4706, 0.8484, 0.7595], ["O", 0.8927, 0.1999, 0.2453], ["O", 0.152, 0.5841, 0.417], ["O", 0.4434, 0.126, 0.1394], ["Be", 0.3765, 0.7409, 0.7271], ["Be", 0.3022, 0.4291, 0.782], ["O", 0.8167, 0.0885, 0.0103], ["O", 0.7023, 0.8473, 0.4184], ["Be", 0.4291, 0.9738, 0.7142], ["Ta", 0.4149, 0.8166, 0.952], ["O", 0.3377, 0.2866, 0.3197], ["O", 0.2651, 0.8236, 0.7157], ["O", 0.4096, 0.1989, 0.8568], ["Ta", 0.0634, 0.569, 0.0953], ["Ta", 0.8741, 0.9571, 0.8448], ["O", 0.9755, 0.3821, 0.7654], ["Be", 0.1956, 0.0739, 0.5973], ["Be", 0.1722, 0.707, 0.3439], ["Be", 0.3817, 0.0248, 0.0603], ["O", 0.3642, 0.6857, 0.857], ["O", 0.5654, 0.249, 0.6316], ["O", 0.5277, 0.3483, 0.0906], ["O", 0.9977, 0.5162, 0.932], ["Ta", 0.7987, 0.5633, 0.2459], ["O", 0.719, 0.9997, 0.8327], ["O", 0.1391, 0.6733, 0.8337], ["O", 0.0767, 0.9737, 0.3375], ["Be", 0.8443, 0.0716, 0.2751], ["Be", 0.1638, 0.0721, 0.353], ["O", 0.2644, 0.7669, 0.02], ["Be", 0.0194, 0.9404, 0.2247], ["Be", 0.6445, 0.7408, 0.3606], ["O", 0.0209, 0.4966, 0.5888], ["O", 0.0567, 0.8973, 0.8651], ["O", 0.8812, 0.5577, 0.1062], ["Ta", 0.0114, 0.2515, 0.1538], ["O", 0.3556, 0.4326, 0.9094], ["Ta", 0.803, 0.8541, 0.5543], ["O", 0.5857, 0.158, 0.9776], ["O", 0.7301, 0.0642, 0.344], ["O", 0.6347, 0.2273, 0.2266], ["O", 0.1865, 0.1258, 0.4713], ["O", 0.7602, 0.3809, 0.6803], ["O", 0.0619, 0.7719, 0.4231], ["O", 0.6623, 0.9095, 0.637], ["O", 0.8787, 0.5878, 0.7433], ["Be", 0.8272, 0.1672, 0.7537], ["Be", 0.2497, 0.2415, 0.4592], ["Be", 0.6576, 0.7124, 0.9152], ["O", 0.1689, 0.3544, 0.4909], ["Be", 0.563, 0.1829, 0.1174], ["O", 0.4086, 0.6614, 0.6194], ["O", 0.5406, 0.6716, 0.4029], ["O", 0.3511, 0.4777, 0.4516], ["O", 0.5404, 0.3916, 0.4334], ["O", 0.8522, 0.7032, 0.5305], ["O", 0.0341, 0.1113, 0.0525], ["O", 0.6697, 0.7307, 0.7789], ["O", 0.2933, 0.0421, 0.2966], ["Be", 0.6155, 0.3525, 0.1932], ["Be", 0.6646, 0.036, 0.7016], ["O", 0.1783, 0.4549, 0.7432], ["Ta", 0.0736, 0.319, 0.6277], ["Be", 0.6002, 0.8257, 0.7235], ["Ta", 0.3777, 0.9066, 0.2826], ["Be", 0.0415, 0.9111, 0.4527], ["Ta", 0.4089, 0.2059, 0.6726]]}, "structure_after_r2scan": {"lattice_angstrom": [[11.855, -0.214, -0.064], [-0.214, 11.551, 0.045], [-0.064, 0.045, 11.174]], "sites_fractional": [["O", 0.9388, 0.2463, 0.5547], ["O", 0.3679, 0.2543, 0.5239], ["O", 0.5201, 0.9504, 0.3504], ["O", 0.7455, 0.6354, 0.9418], ["Be", 0.7737, 0.6553, 0.8046], ["O", 0.1423, 0.1966, 0.6815], ["O", 0.0412, 0.7125, 0.0233], ["O", 0.2118, 0.5547, 0.0317], ["O", 0.2892, 0.7963, 0.3405], ["Be", 0.015, 0.8388, 0.9935], ["Ta", 0.4834, 0.573, 0.5018], ["Ta", 0.0002, 0.6315, 0.4841], ["Ta", 0.1219, 0.8329, 0.7214], ["Be", 0.134, 0.0245, 0.0607], ["Be", 0.8136, 0.5361, 0.9775], ["Be", 0.9417, 0.3841, 0.9147], ["O", 0.6924, 0.4369, 0.2323], ["O", 0.2686, 0.3221, 0.0695], ["Be", 0.8583, 0.9677, 0.084], ["Be", 0.6992, 0.1937, 0.3288], ["O", 0.5349, 0.0662, 0.7386], ["O", 0.8129, 0.4265, 0.9002], ["O", 0.4082, 0.9027, 0.1184], ["O", 0.8851, 0.8711, 0.9914], ["Be", 0.7159, 0.3467, 0.8333], ["Ta", 0.473, 0.3574, 0.9159], ["O", 0.9314, 0.1143, 0.8176], ["Ta", 0.6522, 0.3695, 0.5515], ["O", 0.8939, 0.9612, 0.2134], ["O", 0.9509, 0.2845, 0.0058], ["O", 0.7654, 0.1203, 0.6367], ["Be", 0.8479, 0.4527, 0.7566], ["O", 0.6215, 0.5337, 0.5806], ["O", 0.1508, 0.1923, 0.2475], ["Ta", 0.3079, 0.2061, 0.179], ["Be", 0.6488, 0.9621, 0.3675], ["O", 0.2526, 0.0701, 0.06], ["Be", 0.1532, 0.7764, 0.1045], ["O", 0.719, 0.6848, 0.2516], ["O", 0.1087, 0.9498, 0.6026], ["Be", 0.2447, 0.6656, 0.9317], ["Be", 0.9389, 0.1531, 0.9651], ["O", 0.9084, 0.5482, 0.3626], ["O", 0.9122, 0.9452, 0.48], ["O", 0.4135, 0.9849, 0.9114], ["O", 0.5976, 0.4062, 0.8385], ["Be", 0.5175, 0.0882, 0.8883], ["O", 0.88, 0.8632, 0.7091], ["Ta", 0.0475, 0.5568, 0.7654], ["O", 0.0518, 0.4144, 0.1786], ["O", 0.5534, 0.7603, 0.9917], ["O", 0.377, 0.3496, 0.732], ["Be", 0.2708, 0.4423, 0.0156], ["O", 0.7409, 0.2183, 0.8495], ["Be", 0.817, 0.1973, 0.5369], ["O", 0.0899, 0.901, 0.1097], ["O", 0.0497, 0.7007, 0.6453], ["Be", 0.4067, 0.354, 0.4205], ["O", 0.3299, 0.0605, 0.6785], ["O", 0.7357, 0.2705, 0.4454], ["Be", 0.2185, 0.4811, 0.4572], ["Be", 0.7208, 0.1111, 0.9362], ["O", 0.1326, 0.6792, 0.2129], ["O", 0.4758, 0.8455, 0.7618], ["O", 0.9064, 0.1902, 0.2577], ["O", 0.1521, 0.5904, 0.4267], ["O", 0.4398, 0.1287, 0.123], ["Be", 0.381, 0.7397, 0.7243], ["Be", 0.2917, 0.4309, 0.7801], ["O", 0.83, 0.0749, 0.0096], ["O", 0.7012, 0.846, 0.4045], ["Be", 0.4254, 0.9763, 0.7481], ["Ta", 0.4158, 0.8169, 0.952], ["O", 0.3672, 0.2956, 0.2995], ["O", 0.2725, 0.8239, 0.712], ["O", 0.4449, 0.2018, 0.8696], ["Ta", 0.0655, 0.5668, 0.0996], ["Ta", 0.8772, 0.9579, 0.8432], ["O", 0.9672, 0.379, 0.7671], ["Be", 0.1811, 0.0777, 0.6076], ["Be", 0.1736, 0.7147, 0.349], ["Be", 0.373, 0.0287, 0.045], ["O", 0.3626, 0.6851, 0.8598], ["O", 0.5675, 0.2568, 0.6274], ["O", 0.5263, 0.3608, 0.0721], ["O", 0.0203, 0.5014, 0.934], ["Ta", 0.797, 0.5544, 0.2424], ["O", 0.7261, 0.9944, 0.8263], ["O", 0.1456, 0.672, 0.8321], ["O", 0.0834, 0.9795, 0.3381], ["Be", 0.8515, 0.0631, 0.2869], ["Be", 0.1725, 0.078, 0.3526], ["O", 0.2618, 0.7747, 0.0189], ["Be", 0.0213, 0.9388, 0.2269], ["Be", 0.6447, 0.7377, 0.3472], ["O", 0.0116, 0.4986, 0.5904], ["O", 0.0575, 0.8972, 0.8638], ["O", 0.8818, 0.5505, 0.1015], ["Ta", 0.0201, 0.2481, 0.1626], ["O", 0.348, 0.4598, 0.9066], ["Ta", 0.8033, 0.8534, 0.5457], ["O", 0.6048, 0.0999, 0.9943], ["O", 0.7327, 0.0659, 0.3455], ["O", 0.6309, 0.22, 0.2152], ["O", 0.1886, 0.1269, 0.4784], ["O", 0.7594, 0.3839, 0.6814], ["O", 0.0623, 0.776, 0.4216], ["O", 0.6631, 0.9083, 0.6262], ["O", 0.8787, 0.5889, 0.7583], ["Be", 0.817, 0.1675, 0.7559], ["Be", 0.2395, 0.2466, 0.4908], ["Be", 0.6459, 0.71, 0.915], ["O", 0.166, 0.3588, 0.4972], ["Be", 0.5688, 0.1477, 0.1147], ["O", 0.4186, 0.6573, 0.6202], ["O", 0.5348, 0.6761, 0.3874], ["O", 0.3484, 0.4812, 0.4493], ["O", 0.533, 0.4017, 0.4361], ["O", 0.8532, 0.7048, 0.5221], ["O", 0.0402, 0.1125, 0.0546], ["O", 0.6699, 0.7317, 0.7772], ["O", 0.2991, 0.0502, 0.2979], ["Be", 0.6093, 0.3451, 0.1789], ["Be", 0.6658, 0.0329, 0.6935], ["O", 0.1722, 0.4524, 0.7365], ["Ta", 0.0595, 0.3186, 0.6291], ["Be", 0.6014, 0.8256, 0.7184], ["Ta", 0.3796, 0.9167, 0.284], ["Be", 0.044, 0.9153, 0.4551], ["Ta", 0.4208, 0.2015, 0.6778]]}, "run_times": ["r²SCAN and HSE06 on the channel's crystal in our DFT code (8 atoms): 8 s on 16 vCPUs (Intel Xeon).", "melt, quench and vibrations of the glass with PET-MAD, 6 runs (130 atoms): 1,464 to 1,588 s each on 4 vCPUs (Intel Xeon).", "r²SCAN relaxation of the glass in our DFT code, 6 runs (130 atoms): 190 to 604 s each on 16 vCPUs (AMD EPYC, Intel Xeon).", "levels of the glass in our DFT code, once with HSE06 and twice with dielectric-dependent PBE0, 6 runs (130 atoms): 199 to 455 s each on 16 vCPUs (AMD EPYC, Intel Xeon).", "melt and quench of the insulator on the channel with PET-MAD, 10 runs (295 atoms): 1,295 to 3,525 s each on 16 vCPUs (AMD EPYC, Intel Xeon).", "r²SCAN relaxation of the stack in our DFT code, 10 runs (391 atoms): 182 to 538 s each on 16 vCPUs (AMD EPYC, Intel Xeon)."]}